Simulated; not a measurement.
{"formula": "CBr3F", "space_group": "Pnma", "property": "orbital make-up of the electronic states", "method": {"name": "r²SCAN+rVV10, with Löwdin's projections of the states", "program": "our DFT code", "known_error": "In our tests on 61 crystals, our DFT code and VASP agreed within 0.05 eV on a centre and 1 point on a share nine times in ten, but another choice of orbitals often changes a share by 10 to 60% of itself, and typically moves a centre by 0.1 eV, or by 0.3 for an early metal's d and 0.7 for a metal's p."}, "notes": ["Our DFT code projects the states on free atoms' orbitals, made orthogonal by Löwdin's method, and our own script averages over energy, so counts and shares are approximate.", "A shell's centre is the mean energy of the middle 80% of its filled states, over all its element's atoms, and its marks are the means around their 10% and 90% points. Its count includes its share of the bonds, so a formally empty shell has one too.", "What a shell has below the lowest energy that is counted, as in the 2s bands of N, O and F, is left out, so its count can be short.", "Energies are from the valence-band top, and states are counted down to −12 eV. A shell may have gaps between its marks, so its centre is a mean and needn't be a level. Weight in a distant band can pull a mark far out, and the centre too.", "The shares of the highest filled and the lowest empty state are means over any states that are degenerate with them. Those within 0.3 eV can differ, since a flatter band nearby can outweigh that state.", "These states are calculated without spin–orbit coupling, which would split Br 4p.", "The remaining notes are on the crystal's structure and ground state.", "In a crystal of molecules, the gap in r²SCAN+rVV10 was typically 35 to 45% narrower than by G₀W₀ in our tests."], "caution": "Some of these results are doubtful; see the notes after them.", "structure": {"cell": {"a": 8.381, "b": 9.61, "c": 6.27}, "sites": [["C", "4c", 0.065, 0.25, 0.1058], ["Br", "4c", 0.2094, 0.25, 0.8631], ["Br", "8d", 0.0946, 0.0831, 0.2756], ["F", "4c", 0.4156, 0.25, 0.4695]], "relaxed_in": "r²SCAN+rVV10", "starting_structure": "a calculated one from the Materials Project"}, "values": {"filled_shells": {"C 2p": {"electrons_per_atom": 1.8, "centre_eV": -5.97, "lower_mark_eV": -7.1, "upper_mark_eV": -3.0}, "Br 4p": {"electrons_per_atom": 5.0, "centre_eV": -1.54, "lower_mark_eV": -5.2, "upper_mark_eV": -0.3}, "F 2p": {"electrons_per_atom": 5.2, "centre_eV": -6.01, "lower_mark_eV": -10.0, "upper_mark_eV": -3.0}}, "shares_within_0.3_eV_of_the_valence_band_top_percent": {"Br 4p": 99}, "shares_within_0.3_eV_of_the_conduction_band_bottom_percent": {"Br 4p": 55, "C 2p": 8, "F 2p": 1, "the rest": 36}, "shares_of_the_highest_filled_state_percent": {"Br 4p": 100}, "shares_of_the_lowest_empty_state_percent": {"Br 4p": 54, "C 2p": 6, "F 2p": 1, "the rest": 40}}, "ground_state": {"method": "r²SCAN+rVV10", "program": "our DFT code", "energy_above_hull_meV_per_atom": 198, "magnetic_order": "none"}, "notes_on_the_results": {"notes": ["The rest of the states lies in shells that aren't named, such as most elements' outer s, or in no orbital, as between the atoms. At the lowest empty state it is so large that the named shells are a poor description."]}, "run_times": {"this_property": ["Our DFT code, r²SCAN+rVV10 single point with density of states (20 atoms, 36 k-points, 378-point k-mesh for the density of states): 28 s on 16 vCPUs (AMD EPYC)."]}}